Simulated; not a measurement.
{"formula": "PdSb2", "space_group": "Pa-3", "property": "Bader charges", "method": {"name": "r²SCAN, with Bader's analysis of the density", "program": "our DFT code", "known_error": "In our tests on over 100 crystals, our DFT code's and VASP's mean charges of an element differed by 0.01 e in the median, and by about 0.3 e at most, in perchlorates, where our DFT code's match a calculation with all the electrons."}, "notes": ["A Bader charge is not an oxidation state: in a salt it's usually smaller, and in an alloy it also counts how the atoms share the space.", "Our own script averages the atoms' charges, and gives any maximum of the density on a bond between two like atoms of a non-metal or metalloid to those atoms.", "Electrons between the atoms, as in an electride, count as an atom's unless the density has a maximum there.", "The values leave out spin–orbit coupling."], "structure": {"cell": {"a": 6.525}, "sites": [["Pd", "4a", 0, 0, 0], ["Sb", "8c", 0.3741, 0.3741, 0.3741]], "relaxed_in": "r²SCAN", "starting_structure": "a measured one from the Crystallography Open Database"}, "values": {"mean_charges_e": {"Pd": -0.53, "Sb": 0.27}, "mean_basin_volumes_Å3": {"Pd": 19.9, "Sb": 24.8}}, "ground_state": {"method": "r²SCAN", "program": "our DFT code", "energy_above_hull_meV_per_atom": 0, "magnetic_order": "none"}, "run_times": {"this_property": ["Our DFT code, r²SCAN single point with Bader charges (12 atoms, 432 k-points): 27 s on 4 vCPUs (AMD EPYC)."]}}